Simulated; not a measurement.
{"formula": "Ca3Pt3Al", "space_group": "Cmcm", "property": "relaxed structure and formation energy", "method": {"name": "r²SCAN", "program": "our DFT code", "known_error": "On alloys and other crystals with few anions or none in our tests, it missed measured formation enthalpies by 0.05 eV per atom and volumes by 1.5% on average. Its competing phases and elements may have used any of our builds. Put on one zero, their energies agreed within 0.13 meV per atom in nine of ten, but about one magnetic run in fifty ended in another state."}, "notes": ["A learned potential took the relaxation's first steps, and DFT finished it. No distortion of lower symmetry was looked for, except any that an order of spins or orbitals brings, so the crystal may be unstable against one.", "The values with spin–orbit coupling rest on a further run, with no atom moved. All the others leave it out. In our tests on six compounds, our DFT code and VASP differed by 0.01 eV per atom on average in the coupling's effect on the formation energy.", "The hull is built from a list of measured and predicted phases of these elements, in the same method. Most of those were relaxed by a learned potential and then loosely by DFT, which in a few left the potential's cell as it was.", "In our tests the cohesive energies of 22 transition metals missed by 0.4 eV per atom on average, and a compound carries its elements' errors in proportion.", "The states at the Fermi level are averaged over about 0.1 eV.", "A label such as Ca1 counts that element's sites, in the structure's order.", "The formation energy is relative to fcc Ca, fcc Pt and fcc Al.", "Our list of phases has no other structure of this formula, so none was compared."], "structure": {"cell": {"a": 4.129, "b": 10.622, "c": 13.988}, "sites": [["Ca", "4c", 0, 0.0043, 0.25], ["Ca", "8f", 0, 0.2872, 0.1068], ["Pt", "4c", 0, 0.7064, 0.25], ["Pt", "8f", 0, 0.424, 0.5851], ["Al", "4a", 0, 0, 0]], "relaxed_in": "r²SCAN", "before_relaxation": {"source": "a calculated one from the Alexandria database", "space_group": "Cmcm", "cell": {"a": 4.117, "b": 10.723, "c": 14.144}, "sites": [["Ca", "4c", 0, 0.0046, 0.25], ["Ca", "8f", 0, 0.288, 0.1068], ["Pt", "4c", 0, 0.7078, 0.25], ["Pt", "8f", 0, 0.4236, 0.5853], ["Al", "4a", 0, 0, 0]]}}, "values": {"formation_energy_eV_per_atom": -1.03, "energy_above_hull_meV_per_atom": 23, "cohesive_energy_eV_per_atom": 4.87, "band_gap_eV": 0.0, "states_at_fermi_level_per_eV_per_atom": 0.39, "unenhanced_sommerfeld_coefficient_mJ_per_K2_per_mol_of_atoms": 0.92, "density_g_per_cm3": 7.93, "volume_Å3_per_atom": 21.91, "magnetic_order": "none", "formation_energy_with_spin_orbit_eV_per_atom": -1.002, "band_gap_with_spin_orbit_eV": 0.0, "states_at_fermi_level_with_spin_orbit_per_eV_per_atom": 0.39, "dimensions_of_bonding": 3, "is_polar": false, "nearest_neighbours_Å": {"Pt–Al": 2.52, "Pt–Pt": 2.69, "Ca–Pt": 2.98}, "neighbours": {"Ca1": "7 Pt (2 at 2.98, 1 at 3.16 and 4 at 3.19 Å), 2 Al at 3.50 Å and 6 Ca (2 at 3.61 and 4 at 3.69 Å)", "Ca2": "6 Pt at 3.00 to 3.08 Å, 3 Al (1 at 3.40 and 2 at 3.41 Å) and 5 Ca (1 at 3.61, 2 at 3.69 and 2 at 3.72 Å)", "Pt1": "2 Pt at 2.69 Å (118° apart) and 7 Ca (2 at 2.98, 4 at 3.00 and 1 at 3.16 Å)", "Pt2": "2 Al at 2.52 Å, 2 Pt at 2.69 and 2.88 Å and 6 Ca at 3.05 to 3.19 Å", "Al": "4 Pt at 2.52 Å and 8 Ca (2 at 3.40, 4 at 3.41 and 2 at 3.50 Å) [distorted icosahedron]"}, "lowest_mixture_of_other_formulas": [{"formula": "Ca2Pt2Al", "space_group": "C2/c", "share_of_atoms": 0.714, "formation_energy_eV_per_atom": -1.086, "structure_is_from": "the Materials Project"}, {"formula": "CaPt", "space_group": "P6_3/mmc", "share_of_atoms": 0.286, "formation_energy_eV_per_atom": -0.971, "structure_is_by_analogy": true}], "energy_above_that_mixture_meV_per_atom": 23}, "notes_on_the_results": {"notes": ["The relaxed crystal is itself among the listed phases, one from Alexandria.", "No lower state came from starting with parallel spins."]}, "run_times": {"relaxation_and_ground_state": ["The learned potential PET-MAD, first guess at the structure, which DFT may not use (14 atoms): 17 s on 4 vCPUs (Intel Xeon).", "Our DFT code, r²SCAN single point (14 atoms, 40 k-points, spin-polarised): 3 s on one H100 GPU.", "Our DFT code, r²SCAN single point, 4 runs (14 atoms): from 10 s (120 k-points, light settings) to 29 s (288 k-points) on 4 vCPUs, summing to 81 s.", "Our DFT code, r²SCAN relaxation (14 atoms, 180 k-points, 6 steps): 14 s on 16 vCPUs (AMD EPYC).", "Our DFT code, r²SCAN single point with band energies (14 atoms, 160 k-points, bands at 147 k-points): 36 s on 4 vCPUs (Intel Xeon 6975P-C).", "Our DFT code, r²SCAN single point with density of states (14 atoms, 96 k-points, 768-point k-mesh for the density of states): 28 s on 4 vCPUs (AMD EPYC 9R45).", "Our DFT code, r²SCAN+SOC single point with density of states (14 atoms, 96 k-points, 768-point k-mesh for the density of states): 40 s on 16 vCPUs (AMD EPYC).", "Together these used 25 vCPU-minutes and 3 s of an H100."]}}